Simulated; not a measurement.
{"formula": "Cs3LaF6", "space_group": "C2/m", "property": "orbital make-up of the electronic states", "method": {"name": "r²SCAN, with Löwdin's projections of the states", "program": "our DFT code", "known_error": "In our tests on 61 crystals, our DFT code and VASP agreed within 0.05 eV on a centre and 1 point on a share nine times in ten, but another choice of orbitals often changes a share by 10 to 60% of itself, and typically moves a centre by 0.1 eV, or by 0.3 for an early metal's d and 0.7 for a metal's p."}, "notes": ["Our DFT code projects the states on free atoms' orbitals, made orthogonal by Löwdin's method, and our own script averages over energy, so counts and shares are approximate.", "A shell's centre is the mean energy of the middle 80% of its filled states, over all its element's atoms, and its marks are the means around their 10% and 90% points. Its count includes its share of the bonds, so a formally empty shell has one too.", "What a shell has below the lowest energy that is counted, as in the 2s bands of N, O and F, is left out, so its count can be short.", "Energies are from the valence-band top, and states are counted down to −12 eV, or −17 for Cs 5p. A shell may have gaps between its marks, so its centre is a mean and needn't be a level. Weight in a distant band can pull a mark far out, and the centre too.", "The shares of the highest filled and the lowest empty state are means over any states that are degenerate with them. Those within 0.3 eV can differ, since a flatter band nearby can outweigh that state.", "The empty d shell of Cs isn't projected on, so the other atoms' shares take in part of that weight.", "The d shell of La is wide enough to take in part of the neighbours' states, so its weight in the filled states can be too high.", "The f shell of La is empty in the free atom, so its count is mixed in from other states, and its weight in the filled states depends much on the projection.", "These states are calculated without spin–orbit coupling, which would split Cs 5p.", "The remaining notes are on the crystal's structure and ground state.", "The gap of a halide in r²SCAN is typically 25 to 35% too narrow, by our tests."], "caution": "Some of these results are doubtful; see the notes after them.", "values": {"filled_shells": {"Cs 5p": {"electrons_per_atom": 5.9, "centre_eV": -4.83, "lower_mark_eV": -5.1, "upper_mark_eV": -3.9}, "La 5d": {"electrons_per_atom": 1.0, "centre_eV": -1.26, "lower_mark_eV": -2.6, "upper_mark_eV": -1.0}, "La 4f": {"electrons_per_atom": 0.2, "centre_eV": -0.55, "lower_mark_eV": -0.9, "upper_mark_eV": -0.1}, "F 2p": {"electrons_per_atom": 5.7, "centre_eV": -0.74, "lower_mark_eV": -1.6, "upper_mark_eV": -0.2}}, "shares_within_0.3_eV_of_the_valence_band_top_percent": {"F 2p": 90, "La 4f": 1, "the rest": 9}, "shares_within_0.3_eV_of_the_conduction_band_bottom_percent": {"La 5d": 2, "F 2p": 1, "the rest": 97}, "shares_of_the_highest_filled_state_percent": {"F 2p": 88, "La 4f": 1, "the rest": 11}, "shares_of_the_lowest_empty_state_percent": {"La 5d": 1, "the rest": 98}}, "structure": {"cell": {"a": 12.132, "b": 7.045, "c": 7.226, "beta": 124.01}, "sites": [["Cs", "2a", 0, 0, 0], ["Cs", "4i", 0.2459, 0, 0.7273], ["La", "2d", 0, 0.5, 0.5], ["F", "4i", 0.2875, 0, 0.1714], ["F", "8j", 0.0701, 0.2704, 0.3551]], "relaxed_in": "r²SCAN", "starting_structure": "a calculated one from the Alexandria database"}, "ground_state": {"method": "r²SCAN", "program": "our DFT code", "energy_above_hull_meV_per_atom": 30, "magnetic_order": "none"}, "notes_on_the_results": {"notes": ["The highest energy at which Cs 5p holds most of the states is −4.40 eV, and the next band begins 2.70 eV above that.", "The rest of the states lies in shells that aren't named, such as most elements' outer s, or in no orbital, as between the atoms. At the conduction-band bottom it is so large that the named shells are a poor description. Most metals' empty p shells aren't projected on, so their neighbours' counts and shares take in part of that weight."]}, "run_times": {"this_property": ["Our DFT code, r²SCAN single point with density of states (10 atoms, 5×5×5 k-mesh, 10×10×10 k-mesh for the density of states): 35 s on 16 vCPUs (Intel Xeon)."]}}